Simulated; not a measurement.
{"formula": "ScHf2Ni3", "space_group": "P4/mmm", "property": "optical response and colour of a metal", "method": {"name": "r²SCAN", "program": "dft", "known_error": "In our tests on 21 metals, its reflectance near 633 nm missed the measured one by 4 percentage points in the median, but by 19 to 28 in copper, TiN and AuAl₂, and in an earlier test by 38 in VN."}, "notes": ["The spectrum is that of independent particles, without local fields or spin–orbit coupling. The free electrons' damping isn't calculated, but taken as 0.1 eV. The transitions between bands are smeared by 0.1 eV, and their lifetimes, which would smooth peaks and dips, are left out.", "A reflectance is a flat surface's at normal incidence, and the colour is that of its mirror reflection in daylight. They and ε are means over polarisations. The film is free-standing and has that mean ε, and the sunlight is AM1.5G. The sphere is far smaller than the wavelength, and a value for a range is a mean over photon energy. The dip is the lowest clear local minimum from 390 to 750 nm, and its place is only rough.", "The lowest plasmon is taken as the first energy at which ε₁ rises through zero with an ε₂ under 2, or under 5 if that zero is sharp. The strongest peak of energy loss can lie far higher. Over 8 eV ε₁ often grazes zero, so the plasmon can be many eV wide, and another zero could have counted. Its energy hasn't been tested against measurement."], "values": {"unscreened_plasma_energy_of_free_electrons_eV": 4.81, "least_unscreened_plasma_energy_over_polarisations_eV": 3.05, "polarisation_of_plasmon_and_onset": "across c", "lowest_plasmon_eV": 14.11, "interband_onset_eV": null, "reflectance_percent": {"450 nm": 41, "550 nm": 41, "633 nm": 37, "650 nm": 38}, "permittivity_at_633_nm": {"ε1": 2.3, "ε2": 9.5}, "dip_in_reflectance": {"wavelength_nm": 620, "reflectance_percent": 37}, "interband_ε2": {"0.5 eV": 78, "0.75 eV": 37, "1 eV": 25, "1.25 eV": 14, "1.5 eV": 8.1, "2 eV": 9.4, "3 eV": 11, "5 eV": 13}, "colour_CIELAB": {"L*": 69, "a*": -3, "b*": -1, "C*": 3}, "sunlight_absorbed_by_an_opaque_piece_percent": 43, "daylight_through_a_10_nm_film_percent": 37, "width_of_hyperbolic_range_eV": 0.0, "absorption_of_a_small_sphere_in_water_um2_per_um3": {"400 to 700 nm": 17, "700 to 1350 nm": 9.4}, "mean_interband_ε2_from_800_to_2500_nm": 28}, "structure": {"cell": {"a": 3.168, "c": 9.524}, "sites": [["Sc", "1a", 0, 0, 0], ["Hf", "2g", 0, 0, 0.3328], ["Ni", "1d", 0.5, 0.5, 0.5], ["Ni", "2h", 0.5, 0.5, 0.1858]], "relaxed_in": "r²SCAN", "starting_structure": "a guess, made by putting other elements into a known structure and scaling its cell"}, "ground_state": {"method": "r²SCAN", "program": "dft", "energy_above_hull_meV_per_atom": 62, "magnetic_order": "none"}, "notes_on_the_results": {"notes": ["The free electrons' plasma energy is 4.81 eV (5.5 across c and 3.0 along c). The plasmon is given for light polarised across c, where the crystal conducts best. That polarisation's ε₁ first rises through zero at 1.80 eV, but with an ε₂ of 8.6 that is too damped to count as a plasmon. The lowest zero that is sharp, or has little loss, is the plasmon at 14.11 eV.", "Up to 8 eV, the mean ε₂ of the transitions between bands has a local peak of 14 at 3.5 eV. For light polarised across c, the ε₂ of the transitions between bands is already over 1 at 0.3 eV, the lowest energy that is looked at, so no onset is given. A clear window, in which it stays under 1 just above the plasmon, is looked for only where the plasmon lies under 5 eV.", "At 633 nm, depending on the polarisation, it reflects 36% across c and 40% along c, a contrast of 4 points.", "Between 0.5 and 5 eV, a small sphere of it in water absorbs with its most prominent peak at 1.64 eV, where its cross-section for each volume is 21 μm² per μm³ and ε is −3.2 + 7.9i for the polarisation that absorbs most. By 5 eV that cross-section has risen further, to 41. The sphere's plasmon needs ε₁ near −3.5 and a small ε₂.", "From 4.84 eV to 4.97 eV, ε₁ is negative for one polarisation and positive for another, and that is the widest of several such stretches. But to count as hyperbolic it has to be larger in size than ε₂ in both, and no such range is 0.05 eV wide. Within that stretch it comes nearest at 4.92 eV, where ε is −0.73 + 13i across c and 0.72 + 13i along c."]}, "run_times": {"this_property": ["r²SCAN single point with independent-particle optics (6 atoms, 588 k-points, 147-point k-mesh for the optics, 122 bands, k·p interpolation between the k-points): 59 s on 4 vCPUs (AMD EPYC)."]}}